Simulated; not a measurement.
{"step": "RhCl(PF3)* → Rh(PF3)* + Cl*", "face": "Rh(111)", "about": "Part of a network of reactions for the thermal atomic layer deposition of Rh on itself. The slab was cut from the crystal at rev-vdW-DF2's lattice (a = 3.811 Å), and is 6.6 Å thick, with its lowest 50% of atoms held. In rev-vdW-DF2's tests of this slab with Cl, CO and an adatom, a finer k-mesh than the energies' moved an energy of adsorption by up to 0.01 eV (0.6%), a wider cell (where the site was the same) by 0.04 eV (2.1%), and more held layers by 0.06 eV (3.0%), where the percentages are of those energies' mean size. The clean slab has no moment in rev-vdW-DF2, but r²SCAN+rVV10 has a magnetic state that is 3 meV an atom lower, which isn't used.", "method": "Plane-wave PAW DFT in our DFT code. rev-vdW-DF2 made the structures and vibrations, from starts that learned potentials proposed, and r²SCAN+rVV10, optB88-vdW and RPBE are single points on those structures. optB88-vdW is close kin to rev-vdW-DF2, so their agreement shows little, and RPBE has no dispersion, so it binds large fragments too weakly. A star marks what is adsorbed. Each fragment is alone in its cell on a clean face, where a film that grows is crowded and rough. Energies are electronic, with no zero-point energy unless they say so. The slab is Rh64, with its lowest 32 atoms held, in a cell of 1.01 nm² by 25 Å, with a dipole correction. Its k-mesh is 2×2 shifted for structures and 3×3 shifted for energies, which are extrapolated from a Gaussian smearing of 0.2 eV. Each energy had a search for lower electronic states. rev-vdW-DF2's also tested for a magnet, and the other methods have spin only where it found one. Wavenumbers are with the slab held still, so by the reduced mass the stretch of a bond to one of its atoms is too low, by up to about half where that atom is much the lighter. Reactants and products are each at their lowest found, and apart, from runs that aren't among those timed here. Atoms count as bonded within 1.22 times the sum of their covalent radii plus 0.1 Å, and hollows of different stacking aren't told apart.", "search": "The learned potential PET-MAD began 18 scans and 40 guesses with the bonds half made, and refined the lowest, which it also tried at 24 other places. Another learned potential climbed from 32 copies of the lowest tops. DFT tried 4 of the lowest paths, and a lower one may exist. Moves between sites and conformers are taken to be faster than the step. One calculator jumped between all these structures, which is the likely cause of any warning on its trajectory's energy.", "known_errors": ["Against 15 barriers of small molecules on Ru, Rh, Ir and NiAl, derived from measurements (three are those of functionals that match molecular beams, one of them RPBE), the mean absolute error was 0.41 eV (46% of the mean size) in rev-vdW-DF2, 0.50 (55%) in r²SCAN+rVV10, 0.35 (39%) in optB88-vdW and 0.16 (18%) in RPBE. On average rev-vdW-DF2 put the 7 from the gas 0.56 eV (77%) too low, the 5 splittings on the surface 0.29 eV (31%) too low and the 3 recombinations 0.28 eV (22%) too high. In rev-vdW-DF2, 29 differences between them of over 0.2 eV (0.87 on average) were 58% off, and 86% had the right sign. So rev-vdW-DF2 missed our pass mark (0.2 eV and 25%, with differences under 50% off and 85% right in sign). RPBE met it. Trends between faces are barely tested. No measured case had a halogen, a precursor or a large ligand, or was on Mo or a silicide.", "In all 26 whole reactions that were checked against tabulated enthalpies (of metal halides, carbonyls and RuO₄), all four methods put the way from the gaseous precursor to the film too far uphill, by a mean 1.6 to 1.9 eV a molecule (47% to 57% of the mean size). Their spread doesn't show this error, and how it's shared among the steps is unknown.", "A random 162 steps were searched again on PET-MAD alone, about three times as hard and from another seed. In rev-vdW-DF2 its top was over 0.1 eV lower (about 14% of a typical barrier) in 24, and that much higher in 11. Only 10 of the lower ones were converged saddles that lead to the products, and those were at most 0.5 eV lower.", "As a test of the program alone, VASP made r²SCAN+rVV10 single points on the same structures for 1099 steps of smaller fragments without spin. Its barriers differed from our DFT code's by a mean 0.004 eV (0.6% of their mean size), and by at most 0.03."], "outcome": "The top is a saddle that was converged on DFT's forces, with a negative curvature along its mode. DFT relaxations from its two sides gave the structures before and after it. Those could stop at 0.05 eV/Å, so either may be a shelf and no true minimum.", "top_above_the_reactants_eV": {"rev-vdW-DF2": 0.38, "r²SCAN+rVV10": 0.4, "optB88-vdW": 0.39, "RPBE": 0.42, "range": "0.04 eV, 10% of their mean size (0.02 eV without RPBE)"}, "reaction_energy_eV": {"rev-vdW-DF2": 0.29, "r²SCAN+rVV10": 0.4, "optB88-vdW": 0.3, "RPBE": 0.17, "range": "0.23 eV, 79% of their mean size (0.11 eV without RPBE)", "signs": "agree"}, "rates": {"about": "By transition-state theory, at kT/h over the highest in free energy of the top and the two sides, with no tunnelling, diffusion or count of equivalent paths. Where two fragments meet, a constant is per site, and is to be multiplied by both coverages. The adsorbate's atoms vibrate harmonically on a rigid slab, with imaginary modes and those under 50 cm⁻¹ raised to that, which understates the entropy of what is loosely bound.", "°C": [200, 300, 400], "forward": {"rev-vdW-DF2_zero_point_change_to_the_top_eV": -0.02, "rev-vdW-DF2_prefactor_over_the_top_at_300_°C_per_s": "4.2e+12", "log10_rate_constant_per_s": {"rev-vdW-DF2": [8.7, 9.4, 9.9], "r²SCAN+rVV10": [8.6, 9.3, 9.8], "optB88-vdW": [8.6, 9.3, 9.8], "RPBE": [8.3, 9.1, 9.6], "range": [0.4, 0.3, 0.3], "range_without_RPBE": [0.1, 0.1, 0.1]}}, "backward": {"rev-vdW-DF2_zero_point_change_to_the_top_eV": -0.02, "rev-vdW-DF2_prefactor_over_the_top_at_300_°C_per_s": "1.8e+12", "log10_rate_constant_per_s": {"rev-vdW-DF2": [11.5, 11.6, 11.7], "r²SCAN+rVV10": [12.5, 12.5, 12.4], "optB88-vdW": [11.5, 11.6, 11.7], "RPBE": [9.7, 10.2, 10.5], "range": [2.8, 2.3, 1.9], "range_without_RPBE": [1.0, 0.9, 0.7]}}}, "in_rev-vdW-DF2": {"apart": {"RhCl(PF3)*": "Rh to 3 Rh; Cl to 1 Rh; P to 1 Rh", "Rh(PF3)*": "Rh to 3 Rh", "Cl*": "Cl to 3 Rh"}, "along_the_path": {"before": {"eV_against_the_top_on_the_structures_mesh": -0.37, "parting_Rh1–Cl2_Å": 2.32, "bonded": "Rh to 3 Rh; Cl to 1 Rh; P to 1 Rh"}, "top": {"eV_against_the_top_on_the_structures_mesh": 0.0, "parting_Rh1–Cl2_Å": 3.06, "bonded": "Rh to 4 Rh; Cl to 2 Rh; P to 1 Rh"}, "after": {"eV_against_the_top_on_the_structures_mesh": -0.07, "parting_Rh1–Cl2_Å": 3.63, "bonded": "Rh to 3 Rh; Cl to 3 Rh; P to 1 Rh"}}, "at_the_top": {"bonds_to_the_slab_Å": {"Rh1–Rh(s)": [2.44, 2.5, 2.77, 3.13], "Cl2–Rh(s)": [2.4, 2.45], "P4–Rh(s)": [2.21]}, "own_bonds_Å": {"Rh1–P4": 2.38, "F3–P4": 1.6, "P4–F5": 1.6, "P4–F6": 1.62}, "bader_charge_e": -0.35, "bader_charges_e": {"Rh1": 0.1, "Cl2": -0.4, "F3": -0.79, "P4": 2.32, "F5": -0.79, "F6": -0.8}, "work_function_eV": {"clean": 5.43, "with_it": 5.45}, "d_band_centre_of_the_bonded_atoms_when_clean_eV": -1.77, "largest_move_of_a_slab_atom_Å": 0.29, "wavenumbers_cm-1": "83i 25 42 57 106 126 131 153 190 200 207 227 295 376 487 697 761 778", "structure_Å": "Rh1 0.00 0.00 1.99; Cl2 -1.82 2.46 2.00; F3 0.99 -2.19 3.46; P4 1.92 -1.31 2.49; F5 2.42 -0.18 3.50; F6 3.21 -2.25 2.78; Rh(s) -0.88 -1.23 0.01; Rh(s) -2.17 1.12 0.05; Rh(s) 1.84 -1.16 0.29; Rh(s) 0.57 1.23 -0.03; Rh(s) -0.80 3.52 0.04"}}, "run_times": ["a search for a fragment's poses with the learned potential PET-MAD (70 atoms): 612 s on 16 vCPUs (AMD EPYC).", "a search for a step's saddles with the learned potential PET-MAD (70 atoms): 431 s on 16 vCPUs (AMD EPYC).", "rev-vdW-DF2 search for a saddle and its ends in our DFT code, with the learned potential PET-MAD choosing the steps, 2 runs (70 atoms): 599 to 798 s each on 16 vCPUs (AMD EPYC).", "rev-vdW-DF2 relaxation of a slab in our DFT code (64 atoms): 27 s on 16 vCPUs (AMD EPYC).", "rev-vdW-DF2 single point on a slab in our DFT code, with a search for lower electronic states, 3 runs (64 to 70 atoms): 18 to 468 s each on 16 vCPUs (AMD EPYC).", "r²SCAN+rVV10 single point on a slab in our DFT code, with a search for lower electronic states, 2 runs (64 to 70 atoms): 101 to 213 s each on 16 vCPUs (AMD EPYC).", "optB88-vdW single point on a slab in our DFT code, with a search for lower electronic states, 2 runs (64 to 70 atoms): 40 to 67 s each on 16 vCPUs (AMD EPYC).", "RPBE single point on a slab in our DFT code, with a search for lower electronic states, 2 runs (64 to 70 atoms): 29 to 53 s each on 16 vCPUs (AMD EPYC).", "searches for saddles and their ends with a learned potential, and not DFT (70 atoms): 10 s on one shared H100.", "rev-vdW-DF2 force constants of an adsorbate by finite differences in our DFT code (70 atoms): 743 s on 16 vCPUs (AMD EPYC)."]}